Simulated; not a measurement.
{"series": "On the (111) face of a bixbyite oxide, a metal atom takes 2 tfac", "what_changes": "the compound", "about": "These values are gathered from the members' own records, and the series may have further members that aren't given here. A pair of members is compared in the methods that have both. The methods disagree on it if two put it in opposite orders, each by more than any stated margin, and it's otherwise too close to tell if one is within that margin. Signs are counted likewise. A percentage is null where the mean size is within the margin. Agreement between methods doesn't show that they're right.", "quantities": [{"quantity": "the energy to take up the last ligand from its acid, in eV", "methods_and_checks": ["A model of a step in thermal atomic layer etching. Materials and reagents are varied systematically, so this pair needn't be a known or workable etch. Each value is the energy of its equation's right side less the left, so a large positive one is a very unfavourable step. What isn't in square brackets is a gas. Each gas is the one written molecule, though some would condense or form dimers, as those of Al and Ga do strongly. Plane-wave PAW DFT, with no zero-point terms. Learned potentials proposed the structures, r²SCAN+rVV10 converged them, and any other method is a single point on those. RPBE has no dispersion term, so can put a state that dispersion binds, as it does a large adsorbed molecule, far too high. This sort missed our check against whether acetylacetone etches oxide powders continuously, a little or not at all, which tests only an order. Over 9 cases, the energy of an atom's whole removal from one flat face in r²SCAN+rVV10 put 7 of 20 like pairs (35%) in the measured order, where the mark was 75% and chance gives 50%. So these energies alone don't tell which oxides an acid etches. No other acid was tested. Split afterwards, 4 of 6 pairs of one valence were right, but only 3 of the other 14. The likely reason is that these energies lack the entropy of the gas that is used up, and so favour a metal that takes more ligands. With two or more ligands on the atom, one search alone can miss a far lower form. "], "members": [{"member": "In₂O₃", "note": "[In with 1 tfac, 1 H] + Htfac → [In with 2 tfac, 2 H]. tfac is trifluoroacetylacetonate. By a learned potential, the surface with 2 tfac on its In atom and 2 H on its O atoms is metastable by about 0.9 eV.", "r²SCAN+rVV10": -1.46, "HSE06-D3(BJ)": -1.29, "rev-vdW-DF2": -0.99, "RPBE": 0.19, "ωB97M-V": -1.49}, {"member": "Y₂O₃", "note": "[Y with 1 tfac, 1 H] + Htfac → [Y with 2 tfac, 2 H]. With 2 tfac, 2 of the surface's own O have changed site. That state's energy includes this, on which the methods can differ much. tfac is trifluoroacetylacetonate. By a learned potential, the surface with 2 tfac on its Y atom and 2 H on its O atoms is metastable by about 0.8 eV.", "r²SCAN+rVV10": -2.58, "HSE06-D3(BJ)": -2.36, "rev-vdW-DF2": -2.23, "RPBE": -0.95, "ωB97M-V": -2.7}], "agreement": {"margin": 0.03, "all methods but RPBE": {"on_each_member's_sign": {"agree": 2, "disagree": 0}, "on_each_pair's_order": {"agree": 1, "disagree": 0}}, "all methods": {"on_each_member's_sign": {"agree": 1, "disagree": 1}, "on_each_pair's_order": {"agree": 1, "disagree": 0}}, "HSE06-D3(BJ) against r²SCAN+rVV10": {"on_each_member's_sign": {"agree": 2, "disagree": 0}, "on_each_pair's_order": {"agree": 1, "disagree": 0}, "mean_difference": 0.195, "mean_absolute_difference_as_percent_of_the_mean_size": 9.7, "mean_absolute_difference_in_changes_between_members_as_percent_of_their_mean_size": 4.5}, "rev-vdW-DF2 against r²SCAN+rVV10": {"on_each_member's_sign": {"agree": 2, "disagree": 0}, "on_each_pair's_order": {"agree": 1, "disagree": 0}, "mean_difference": 0.41, "mean_absolute_difference_as_percent_of_the_mean_size": 20.3, "mean_absolute_difference_in_changes_between_members_as_percent_of_their_mean_size": 10.7}, "ωB97M-V against r²SCAN+rVV10": {"on_each_member's_sign": {"agree": 2, "disagree": 0}, "on_each_pair's_order": {"agree": 1, "disagree": 0}, "mean_difference": -0.075, "mean_absolute_difference_as_percent_of_the_mean_size": 3.7, "mean_absolute_difference_in_changes_between_members_as_percent_of_their_mean_size": 8.0}, "RPBE against r²SCAN+rVV10": {"on_each_member's_sign": {"agree": 1, "disagree": 1}, "on_each_pair's_order": {"agree": 1, "disagree": 0}, "mean_difference": 1.64, "mean_absolute_difference_as_percent_of_the_mean_size": 81.2, "mean_absolute_difference_in_changes_between_members_as_percent_of_their_mean_size": 1.8}}}]}